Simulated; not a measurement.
{"molecule": "PtF(acac)", "what": "How (acetylacetonato)fluoroplatinum ionises, takes up an electron and breaks into ions, in the gas", "formula": "C5H7FO2Pt", "ligands": {"acac": "acetylacetonato"}, "about": "Each species is calculated as one molecule in vacuum, in its lowest form found. Molecules are chosen to fill series, and some have never been made.", "series": ["The ions of MF(acac), in the gas", "The ions of Pt(acac)X, in the gas", "The ions of PtF₂₋ₙ(acac)ₙ, in the gas", "Ions by the loss of F from MF(acac), in the gas", "Ions by the loss of X from Pt(acac)X, in the gas", "Ions by the loss of acac from MF(acac), in the gas", "Ions by the loss of acac from Pt(acac)X, in the gas"], "method": {"program": "PySCF 2.15.1, with density fitting. Our own code converges most of its orbitals, by direct minimisation, moves the atoms, and does some of its sums in a faster order.", "structures": "Relaxed in ωB97X-D3(BJ) and def2-TZVP (def2-SVP on C and H past 12 atoms), with core potentials beyond Kr, and with diffuse s and p functions for an anion. Differences of its forces gave the harmonic vibrations. Hirshfeld's charges and spins rest on spherical, spin-restricted Hartree–Fock atoms in their ground configurations, with fractional fillings.", "search": "A neutral's shapes, conformers and spins were searched with the learned potential OrbMol-v2, and then with DFT. Each ion was relaxed in its likely spins, first in def2-SVP, from the neutral's structure, from forms that the potential proposed and, with up to 8 atoms, from stretched and bent ones. It's the lowest form that any start reached, even if its bonds changed. Other isomers weren't searched for, and may lie lower.", "energies": "Differences of single points on those structures, with all electrons and scalar relativity (X2C), in x2c-TZVPPall with diffuse s, p and d functions (on H, x2c-TZVPall with a diffuse s). Each electronic state is the lowest found in ωB97X-D3(BJ), and the other methods start from it. Open shells are unrestricted, and so is a singlet where that was found to lower it. The main method is ωB97M-V, whose VV10 term is added after convergence, and B2GP-PLYP is a double hybrid. Each species has the spin that is lowest in ωB97M-V, unless all three other functionals put another lower. PBE0, and r²SCAN more so, tend to spread a hole or an extra electron too widely, which makes such ions too stable. An anion counts only if it holds its electron, in ωB97M-V and at its own structure, since the energy of one that doesn't depends on the basis.", "shared_terms": "Every method's value includes the same spin–orbit shift, from two-component X2C with Boettger's screening, in a split-valence basis, with 30% exact and 70% non-collinear Slater exchange, whose spin part is scaled where a transition metal's spin would otherwise change. In tests that scaling itself lowered a state by up to 0.14 eV (2% of an ionisation energy), and which states had it isn't recorded. The shift can also miss much of a degenerate level's lowering, which matters most in small radicals of heavy metals. Adiabatic values and thresholds are for 0 K, with the same unscaled zero-point energies. Vertical ones have none. An affinity is positive where the anion lies below the neutral.", "neutrals_whose_search_was_refined_in_PBE0-D3(BJ)_in_dft": ["PtF(acac)", "Pt(acac)", "PtF", "acac"]}, "checks_against_measurements": ["On 24 measured vertical ionisation energies of transition metals' compounds (d⁰ and d¹⁰ halides and oxides, metallocenes and two carbonyls), ωB97M-V is off by a mean of 0.22 eV (2.3%), which passes the limit of 5% that was set beforehand, as do its trends. It had no case like this one, so this counts as unchecked.", "On 23 measured adiabatic ionisation energies of transition metals' compounds (small oxides, carbonyls, Cp compounds and three monofluorides), ωB97M-V is off by a mean of 0.22 eV (2.9%), which passes the limit of 5% that was set beforehand, as do its trends. It had no case like this one, so this counts as unchecked.", "On 36 measured adiabatic electron affinities of transition metals' compounds (mostly oxides and carbonyls, with only two halides), ωB97M-V is off by a mean of 0.20 eV (9.8%), which passes the limit of 12% that was set beforehand, as do its trends. It had no case like this one, so this counts as unchecked.", "On 14 measured vertical detachment energies (two thirds of them of metal halides' closed-shell anions), ωB97M-V is off by a mean of 0.13 eV (2.7%), but that is too few to judge. It gave no value for 1 more. Its mean signed error is -2.0%, and its largest is 0.22 eV. Its differences between related molecules are 17% off, and 5 of the 5 that are clearly not zero have the right sign. The other methods' mean errors are PBE0-D3(BJ) 11.1% on 14, r²SCAN-D4 15.0% on 14, B2GP-PLYP-D3(BJ) 5.4% on 14, CCSD(T) 1.2% on 14.", "On 16 measured thresholds of dissociative ionisation (of halomethanes, three hydrides and three carbonyls), ωB97M-V is off by a mean of 0.25 eV (2.1%), which passes the limit of 3% that was set beforehand, as do its trends. It had no case like this one, so this counts as unchecked.", "Vertical affinities and the other thresholds have no check of their own."], "check_of_the_search": "120 of these molecules, of up to 25 atoms, were drawn at random and calculated again from other starts, with twice the search. Of 63 main-group ones, 59 kept their ionisation energies and adiabatic affinity within 0.05 eV (about 0.5% of an ionisation energy), and in 1 a value changed by over 0.2 eV or only one search found the ion. Of 57 with a transition metal, 54 kept their ionisation energies and adiabatic affinity within 0.05 eV (about 0.5% of an ionisation energy), and in none a value changed by over 0.2 eV or only one search found the ion.", "check_in_a_second_code": "Psi4 1.11 repeated ωB97M-V's single points for 56 small molecules drawn at random, from its own first guess and with no search for the electronic state. Of 99 adiabatic ionisation energies and affinities, 88 agree within 0.02 eV (about 0.2% of an ionisation energy, or 1% of an affinity), and 9 differ by over 0.1 eV. In 8 of those Psi4's total energies are the higher, as they would be if it stopped in a higher state. The median difference is 0.3 meV. ", "doubts": ["Some of these results are doubtful; see the notes after them."], "ionisation": {"vertical_ionisation_energy": {"eV": {"ωB97M-V": 8.71, "PBE0-D3(BJ)": 8.45, "r²SCAN-D4": 8.16, "B2GP-PLYP-D3(BJ)": 8.65}, "agreement": "They agree on its sign, and span 0.55 eV (6% of ωB97M-V's).", "of_which_eV": {"spin–orbit": -0.12}}, "adiabatic_ionisation_energy": {"eV": {"ωB97M-V": 8.47, "PBE0-D3(BJ)": 8.24, "r²SCAN-D4": 8.01, "B2GP-PLYP-D3(BJ)": 8.41}, "agreement": "They agree on its sign, and span 0.46 eV (5% of ωB97M-V's).", "of_which_eV": {"zero-point": -0.01, "spin–orbit": -0.12}}, "the_ion's_relaxation_from_the_neutral's_structure_in_ωB97M-V_eV": -0.24, "the_orbital_that_is_emptied_in_ωB97M-V": {"percent_on": {"Pt 5d": 60, "F 2p": 16, "O 2p": 13, "C 2p": 10}, "rms_radius_Å": 1.7, "without_that_electron_it_is_a": "doublet"}}, "attachment": {"vertical_electron_affinity": {"eV": {"ωB97M-V": 1.31, "PBE0-D3(BJ)": 1.38, "r²SCAN-D4": 1.49, "B2GP-PLYP-D3(BJ)": 1.5}, "agreement": "They agree on its sign, and span 0.19 eV (15% of ωB97M-V's).", "of_which_eV": {"spin–orbit": -0.07}}, "adiabatic_electron_affinity": {"eV": {"ωB97M-V": 1.88, "PBE0-D3(BJ)": 1.8, "r²SCAN-D4": 1.84, "B2GP-PLYP-D3(BJ)": 1.91}, "agreement": "They agree on its sign, and span 0.11 eV (6% of ωB97M-V's).", "of_which_eV": {"zero-point": 0.06, "spin–orbit": -0.06}}, "anion's_vertical_detachment_energy": {"eV": {"ωB97M-V": 2.44, "PBE0-D3(BJ)": 2.45, "r²SCAN-D4": 2.51, "B2GP-PLYP-D3(BJ)": 2.61}, "agreement": "They agree on its sign, and span 0.17 eV (7% of ωB97M-V's).", "of_which_eV": {"spin–orbit": -0.16}}, "the_ion's_relaxation_from_the_neutral's_structure_in_ωB97M-V_eV": -0.49, "the_extra_electron's_orbital_in_the_relaxed_anion_in_ωB97M-V": {"percent_on": {"Pt 5d": 48, "Pt 6s": 27, "O 2p": 14}, "rms_radius_Å": 1.7, "without_that_electron_it_is_a": "singlet"}}, "breaking": {"a_threshold_is": "The least energy that an electron has to bring, for two parts at rest in their lowest forms. An ion can appear later than that, since no barrier or rate of breaking is calculated, and attachment happens only at the molecule's resonances, which aren't calculated either. A negative threshold means that the step gives out energy. To break a bond into neutrals or an ion pair, an electron usually has to excite the molecule first, which can take several eV more than the energy given. Only the breaks that are listed were calculated, and another, such as one within a ligand or the loss of H2 or HX, may need less.", "breaks": [{"parts": [{"species": "Pt(acac)", "name": "(acetylacetonato)platinum", "spins": {"Pt(acac)": "doublet", "Pt(acac)⁺": "singlet", "Pt(acac)⁻": "triplet"}, "in_ωB97M-V_eV": {"adiabatic ionisation energy": 7.06, "adiabatic electron affinity": 1.09}}, {"species": "F", "name": "fluorine atom", "spins": {"F": "doublet", "F⁺": "triplet", "F⁻": "singlet"}, "in_ωB97M-V_eV": {"adiabatic ionisation energy": 17.43, "adiabatic electron affinity": 3.34}}], "thresholds": [{"bond dissociation energy at 0 K": "PtF(acac) → Pt(acac) + F", "eV": {"ωB97M-V": 4.41, "PBE0-D3(BJ)": 4.41, "r²SCAN-D4": 4.67, "B2GP-PLYP-D3(BJ)": 4.4}, "agreement": "They agree on its sign, and span 0.27 eV (6% of ωB97M-V's).", "of_which_eV": {"zero-point": -0.09, "spin–orbit": 0.12}}, {"dissociative ionisation": "e⁻ + PtF(acac) → Pt(acac)⁺ + F + 2 e⁻", "eV": {"ωB97M-V": 11.47, "PBE0-D3(BJ)": 11.34, "r²SCAN-D4": 11.5, "B2GP-PLYP-D3(BJ)": 11.39}, "agreement": "They agree on its sign, and span 0.16 eV (1% of ωB97M-V's).", "of_which_eV": {"zero-point": -0.06, "spin–orbit": 0.01}, "dissociation_energy_of_PtF(acac)⁺_into_these_in_ωB97M-V_eV": 3.0}, {"dissociative ionisation": "e⁻ + PtF(acac) → Pt(acac) + F⁺ + 2 e⁻", "eV": {"ωB97M-V": 21.84, "PBE0-D3(BJ)": 21.84, "r²SCAN-D4": 22.2, "B2GP-PLYP-D3(BJ)": 21.77}, "agreement": "They agree on its sign, and span 0.43 eV (2% of ωB97M-V's).", "of_which_eV": {"zero-point": -0.09, "spin–orbit": 0.12}, "dissociation_energy_of_PtF(acac)⁺_into_these_in_ωB97M-V_eV": 13.37}, {"dissociative attachment": "e⁻ + PtF(acac) → Pt(acac)⁻ + F", "eV": {"ωB97M-V": 3.33, "PBE0-D3(BJ)": 3.26, "r²SCAN-D4": 3.34, "B2GP-PLYP-D3(BJ)": 3.22}, "agreement": "They agree on its sign, and span 0.12 eV (4% of ωB97M-V's).", "of_which_eV": {"zero-point": -0.13, "spin–orbit": 0.06}, "dissociation_energy_of_PtF(acac)⁻_into_these_in_ωB97M-V_eV": 5.21}, {"dissociative attachment": "e⁻ + PtF(acac) → Pt(acac) + F⁻", "eV": {"ωB97M-V": 1.08, "PBE0-D3(BJ)": 1.19, "r²SCAN-D4": 1.39, "B2GP-PLYP-D3(BJ)": 1.05}, "agreement": "They agree on its sign, and span 0.34 eV (31% of ωB97M-V's).", "of_which_eV": {"zero-point": -0.09, "spin–orbit": 0.12}, "dissociation_energy_of_PtF(acac)⁻_into_these_in_ωB97M-V_eV": 2.96}, {"ion pair": "e⁻ + PtF(acac) → Pt(acac)⁺ + F⁻ + e⁻", "eV": {"ωB97M-V": 8.14, "PBE0-D3(BJ)": 8.12, "r²SCAN-D4": 8.21, "B2GP-PLYP-D3(BJ)": 8.03}, "agreement": "They agree on its sign, and span 0.18 eV (2% of ωB97M-V's).", "of_which_eV": {"zero-point": -0.06, "spin–orbit": 0.01}}]}, {"parts": [{"species": "PtF", "name": "platinum monofluoride", "spins": {"PtF": "doublet", "PtF⁺": "triplet", "PtF⁻": "singlet"}, "in_ωB97M-V_eV": {"adiabatic ionisation energy": 9.87, "adiabatic electron affinity": 2.05}}, {"species": "acac", "name": "the neutral radical of the acetylacetonato ligand", "spins": {"acac": "doublet", "acac⁺": "singlet", "acac⁻": "singlet"}, "in_ωB97M-V_eV": {"adiabatic ionisation energy, to acac⁺ (rearranged)": 8.28, "adiabatic electron affinity": 2.71}, "notes": ["acac⁺ has 1 new O–C contact at a bonding distance (1.54 Å).", "In the search's def2-SVP, the lowest form with the neutral's bonds is a triplet 1.3 eV higher, which may not be a minimum."]}], "thresholds": [{"bond dissociation energy at 0 K": "PtF(acac) → PtF + acac", "eV": {"ωB97M-V": 3.61, "PBE0-D3(BJ)": 3.83, "r²SCAN-D4": 4.18, "B2GP-PLYP-D3(BJ)": 3.94}, "agreement": "They agree on its sign, and span 0.57 eV (16% of ωB97M-V's).", "of_which_eV": {"zero-point": -0.15, "spin–orbit": -0.05}}, {"dissociative ionisation": "e⁻ + PtF(acac) → PtF⁺ + acac + 2 e⁻", "eV": {"ωB97M-V": 13.47, "PBE0-D3(BJ)": 13.68, "r²SCAN-D4": 13.97, "B2GP-PLYP-D3(BJ)": 13.89}, "agreement": "They agree on its sign, and span 0.50 eV (4% of ωB97M-V's).", "of_which_eV": {"zero-point": -0.14, "spin–orbit": -0.3}, "dissociation_energy_of_PtF(acac)⁺_into_these_in_ωB97M-V_eV": 5.0}, {"dissociative ionisation": "e⁻ + PtF(acac) → PtF + acac⁺ (rearranged) + 2 e⁻", "eV": {"ωB97M-V": 11.89, "PBE0-D3(BJ)": 12.2, "r²SCAN-D4": 12.6, "B2GP-PLYP-D3(BJ)": 12.26}, "agreement": "They agree on its sign, and span 0.71 eV (6% of ωB97M-V's).", "of_which_eV": {"zero-point": -0.12, "spin–orbit": -0.05}, "dissociation_energy_of_PtF(acac)⁺_into_these_in_ωB97M-V_eV": 3.42}, {"dissociative attachment": "e⁻ + PtF(acac) → PtF⁻ + acac", "eV": {"ωB97M-V": 1.55, "PBE0-D3(BJ)": 1.6, "r²SCAN-D4": 1.65, "B2GP-PLYP-D3(BJ)": 1.56}, "agreement": "They agree on its sign, and span 0.10 eV (6% of ωB97M-V's).", "of_which_eV": {"zero-point": -0.15, "spin–orbit": -0.01}, "dissociation_energy_of_PtF(acac)⁻_into_these_in_ωB97M-V_eV": 3.44}, {"dissociative attachment": "e⁻ + PtF(acac) → PtF + acac⁻", "eV": {"ωB97M-V": 0.89, "PBE0-D3(BJ)": 1.14, "r²SCAN-D4": 1.47, "B2GP-PLYP-D3(BJ)": 1.13}, "agreement": "They agree on its sign, and span 0.58 eV (65% of ωB97M-V's).", "of_which_eV": {"zero-point": -0.14, "spin–orbit": -0.05}, "dissociation_energy_of_PtF(acac)⁻_into_these_in_ωB97M-V_eV": 2.78}, {"ion pair": "e⁻ + PtF(acac) → PtF⁻ + acac⁺ (rearranged) + e⁻", "eV": {"ωB97M-V": 9.84, "PBE0-D3(BJ)": 9.97, "r²SCAN-D4": 10.07, "B2GP-PLYP-D3(BJ)": 9.87}, "agreement": "They agree on its sign, and span 0.23 eV (2% of ωB97M-V's).", "of_which_eV": {"zero-point": -0.13, "spin–orbit": -0.01}}]}], "notes": ["In ωB97M-V the lowest dissociative ionisation here is e⁻ + PtF(acac) → Pt(acac)⁺ + F + 2 e⁻, at 11.47 eV. It's the lowest in the other methods too.", "In ωB97M-V the lowest dissociative attachment here is e⁻ + PtF(acac) → PtF + acac⁻, at 0.89 eV. Another is lower in r²SCAN-D4 and B2GP-PLYP-D3(BJ)."]}, "structures": [{"species": "PtF(acac)", "spin": "singlet", "in_ωB97X-D3(BJ)": {"parts": [{"part": "Pt", "count": 1, "Hirshfeld_charge_e": 0.42}, {"part": "F", "count": 1, "distances_Å": {"Pt–F": 1.923}, "Hirshfeld_charge_e": -0.37}, {"part": "acac", "count": 1, "distances_Å": {"Pt–O": [1.936, 1.986]}, "Hirshfeld_charge_e": -0.05}], "angles_degrees": {"F–Pt–O": [94, 171], "O–Pt–O": [95]}, "zero_point_energy_eV": 3.166, "atoms_Å": "Pt 0.000 0.000 0.000; F -0.800 1.232 1.240; C -3.243 -1.738 -2.013; C -1.809 -1.465 -1.641; O -1.703 -0.581 -0.713; C -0.770 -2.142 -2.282; C 0.606 -1.976 -2.025; C 1.621 -2.777 -2.796; O 1.095 -1.179 -1.164; H -3.324 -2.494 -2.804; H -3.787 -2.078 -1.119; H -3.712 -0.801 -2.348; H -1.051 -2.862 -3.050; H 2.227 -3.364 -2.089; H 2.301 -2.086 -3.318; H 1.153 -3.450 -3.525"}}, {"species": "PtF(acac)⁺", "spin": "doublet", "⟨S²⟩_in_ωB97M-V": 0.76, "spins_relaxed": ["doublet", "quartet"], "starts_relaxed": {"by the learned potential": 44, "by DFT": 4}, "in_ωB97X-D3(BJ)": {"parts": [{"part": "Pt", "count": 1, "Hirshfeld_charge_e": 0.79, "Hirshfeld_spin": 0.6}, {"part": "F", "count": 1, "distances_Å": {"Pt–F": 1.85}, "Hirshfeld_charge_e": -0.21, "Hirshfeld_spin": 0.18}, {"part": "acac", "count": 1, "distances_Å": {"Pt–O": [1.89, 1.929]}, "Hirshfeld_charge_e": 0.42, "Hirshfeld_spin": 0.22}], "angles_degrees": {"F–Pt–O": [92, 173], "O–Pt–O": [95]}, "zero_point_energy_eV": 3.159, "atoms_Å": "Pt 0.000 0.000 0.000; F 0.144 0.040 -1.844; C -0.236 0.083 4.186; C 0.144 0.545 2.820; O -0.273 -0.244 1.854; C 0.872 1.703 2.592; C 1.265 2.190 1.327; C 2.089 3.430 1.196; O 1.000 1.639 0.193; H -1.334 0.006 4.247; H 0.130 0.764 4.963; H 0.172 -0.926 4.352; H 1.172 2.291 3.459; H 1.880 3.932 0.242; H 1.917 4.108 2.042; H 3.152 3.131 1.199"}}, {"species": "PtF(acac)⁻", "spin": "doublet", "⟨S²⟩_in_ωB97M-V": 0.75, "spins_relaxed": ["doublet", "quartet"], "starts_relaxed": {"by the learned potential": 24, "by DFT": 3}, "in_ωB97X-D3(BJ)": {"parts": [{"part": "Pt", "count": 1, "Hirshfeld_charge_e": 0.01, "Hirshfeld_spin": 0.86}, {"part": "F", "count": 1, "distances_Å": {"Pt–F": 1.994}, "Hirshfeld_charge_e": -0.47, "Hirshfeld_spin": 0.02}, {"part": "acac", "count": 1, "distances_Å": {"Pt–O": [2.044, 2.249]}, "Hirshfeld_charge_e": -0.54, "Hirshfeld_spin": 0.12}], "angles_degrees": {"F–Pt–O": [98, 173], "O–Pt–O": [89]}, "zero_point_energy_eV": 3.102, "atoms_Å": "Pt 0.000 0.000 0.000; F -0.709 1.325 1.310; C -3.444 -2.015 -2.112; C -2.032 -1.625 -1.683; O -1.967 -0.744 -0.797; C -0.946 -2.287 -2.320; C 0.427 -2.085 -2.081; C 1.424 -2.908 -2.883; O 0.965 -1.285 -1.264; H -3.458 -2.792 -2.891; H -3.997 -2.373 -1.230; H -3.963 -1.117 -2.483; H -1.203 -3.033 -3.075; H 2.054 -3.487 -2.188; H 2.088 -2.227 -3.439; H 0.937 -3.596 -3.588"}}], "notes_on_the_results": {"doubts": ["ωB97M-V lies 0.31 eV outside the other functionals' range for e⁻ + PtF(acac) → PtF + acac⁺ (rearranged) + 2 e⁻, so the main value is unsure. In smaller compounds of transition metals where it did so, CCSD(T) usually lay towards the others.", "The spin–orbit shift, which is only rough for a transition metal's ions, is 0.30 eV for e⁻ + PtF(acac) → PtF⁺ + acac + 2 e⁻.", "The singlet of PtF⁺ lies too close to its triplet to be sure of its spin."]}, "run_times": ["ωB97X-D3(BJ) relaxations of a neutral species, with its vibrations, and its single points in four functionals and with spin–orbit coupling, and its ions at that structure, its Hartree–Fock orbitals and its dipole in small fields, in PySCF, 3 runs (14 to 16 atoms): 653 to 1,753 s each on 8 vCPUs (AMD EPYC).", "search over the ions' shapes, conformers and spins, with the learned potential OrbMol-v2, 3 runs (14 to 16 atoms): 57 to 151 s each on 4 vCPUs (AMD EPYC).", "ωB97X-D3(BJ) relaxations of a cation, with its vibrations, and its single points in four functionals and with spin–orbit coupling, in PySCF, 3 runs (14 to 16 atoms): 431 to 2,306 s each on 8 vCPUs (AMD EPYC).", "ωB97X-D3(BJ) relaxations of an anion, with its vibrations, and its single points in four functionals and with spin–orbit coupling, in PySCF, 3 runs (14 to 16 atoms): 517 to 1,939 s each on 8 vCPUs (AMD EPYC, Intel Xeon).", "ωB97X-D3(BJ) relaxations of a neutral species, with its vibrations, and its single points in four functionals and with spin–orbit coupling, and its ions at that structure, its Hartree–Fock orbitals and its dipole in small fields, in PySCF, 2 runs (1 to 2 atoms): 14 to 342 s each on 4 vCPUs (AMD EPYC).", "ωB97X-D3(BJ) relaxations of a cation, with its vibrations, and its single points in four functionals and with spin–orbit coupling, in PySCF, 2 runs (1 to 2 atoms): 10 to 251 s each on 4 vCPUs (AMD EPYC).", "ωB97X-D3(BJ) relaxations of an anion, with its vibrations, and its single points in four functionals and with spin–orbit coupling, in PySCF, 2 runs (1 to 2 atoms): 13 to 326 s each on 4 vCPUs (AMD EPYC)."]}